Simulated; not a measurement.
{"formula": "Sc2V2Ge2N", "space_group": "I4/mmm", "property": "magnetic ordering temperature, exchange couplings and magnons", "method": {"name": "r²SCAN linear response, with a classical Monte Carlo", "program": "The DFT code and UppASD 6.0.2"}, "notes": ["The spins are turned slightly, with all the electrons free to relax, and the energy is mapped on E = −Σ J e·e over pairs of unit vectors, so a positive J favours parallel spins.", "The model leaves out anisotropy, which can hold a collinear order against a small gain.", "The Curie–Weiss temperature is much rougher than an ordering temperature, and can have the wrong sign where couplings compete.", "A coupling's neighbours are the number of such pairs that an atom of its first site has, on average.", "The remaining notes are on the crystal's structure and ground state.", "r²SCAN can give a metal moments that are too large, or that the real one lacks, and can choose the wrong order."], "caution": "Some of these results are doubtful; see the notes after them.", "structure": {"cell": {"a": 3.984, "c": 13.903}, "sites": [["Sc", "4e", 0, 0, 0.1603], ["V", "4c", 0, 0.5, 0], ["Ge", "4e", 0, 0, 0.3648], ["N", "2a", 0, 0, 0]], "relaxed_in": "r²SCAN", "starting_structure": "a calculated one from the Alexandria database"}, "values": {"neel_temperature_K": null, "mean_field_temperature_K": null, "curie_weiss_temperature_K": -91, "model_keeps_the_order": false, "magnon_bandwidth_meV": null, "mean_spins_with_what_they_induce_μB": {"V": 2.05}, "chief_couplings": [{"pair": "V–V", "distance_Å": 2.82, "neighbours": 2, "spins": "parallel", "J_meV": 39.1}, {"pair": "V–V", "distance_Å": 2.82, "neighbours": 2, "spins": "opposed", "J_meV": -19.7}, {"pair": "V–V", "distance_Å": 3.98, "neighbours": 2, "spins": "opposed", "J_meV": -36.0}, {"pair": "V–V", "distance_Å": 3.98, "neighbours": 2, "spins": "opposed", "J_meV": 11.5}, {"pair": "V–V", "distance_Å": 5.63, "neighbours": 2, "spins": "parallel", "J_meV": -16.2}, {"pair": "V–V", "distance_Å": 5.63, "neighbours": 2, "spins": "parallel", "J_meV": 0.2}, {"pair": "V–V", "distance_Å": 6.3, "neighbours": 4, "spins": "opposed", "J_meV": 1.1}, {"pair": "V–V", "distance_Å": 6.3, "neighbours": 4, "spins": "parallel", "J_meV": -0.2}, {"pair": "V–V", "distance_Å": 7.97, "neighbours": 2, "spins": "parallel", "J_meV": 4.2}, {"pair": "V–V", "distance_Å": 7.97, "neighbours": 2, "spins": "parallel", "J_meV": 1.1}, {"pair": "V–V", "distance_Å": 8.01, "neighbours": 8, "spins": "parallel", "J_meV": 1.1}, {"pair": "V–V", "distance_Å": 11.27, "neighbours": 2, "spins": "parallel", "J_meV": 3.5}, {"pair": "V–V", "distance_Å": 11.27, "neighbours": 2, "spins": "parallel", "J_meV": -0.2}]}, "ground_state": {"method": "r²SCAN", "program": "dft", "energy_above_hull_meV_per_atom": 50, "magnetic_order": "antiferromagnetic"}, "notes_on_the_results": {"notes": ["The state that began with all its spins parallel has moments of quite other sizes, and lies 106 meV per spin above this order in r²SCAN, which is far more than in the model. So its spins don't follow the model, and none of these values can be relied on.", "In this calculation it is a metal.", "All of one atom's couplings add up to: V +154 meV. In such a sum each counts as positive where it favours this order. The model fades them out between 12 and 24 Å, and each sum is of the faded ones, though the chief couplings are given whole. Pairs that the crystal's symmetry relates have different couplings in this order, which no Heisenberg model on a rigid lattice would give. One cause may be that the order strains the cell, so that the pairs' lengths differ from those listed by up to 0.04 Å. The couplings are therefore averaged for all but the magnons, and then add up to: V +49.9 meV. In the model, parallel spins lie 37 meV per spin above this order, with the structure held.", "Cooled in UppASD, the model ends in a spiral or canted state, 51 meV per spin below this order. That gain is 67.3% of the cooled state's energy. In that state the V–V pairs at 3.98 Å that are opposed in this order have a mean cosine of 0.00, and the V–V pairs at 5.63 Å that are parallel in this order have a mean cosine of −1.00.", "In a classical Monte Carlo (UppASD) the cooled state orders at 342 K, against 590 K in mean field. Since that state isn't the collinear order that was calculated, neither of its temperatures is given as a value. Couplings from small turns may not hold so far from the calculated order, so they suggest only that turning some spins would lower it. In one direction its order has next to no stiffness, since its layers or chains are hardly coupled or since couplings cancel, and a lone layer or chain of such spins never quite orders. So the Monte Carlo's figure is only an estimate: the temperature at which the order spreads across the finite sample that was simulated, or across one of its layers. Whether and where the real crystal orders would depend on its anisotropy and on quantum fluctuations, which are left out.", "The response is on a k-mesh of 540 points, with a smearing of 0.1 eV.", "A metal's distant couplings converge slowly. In our test on 142 metals of up to 16 atoms, by the force theorem, a k-mesh 1.5 times as fine, with the couplings faded out by 36 Å, changed the mean-field temperature by a median 1%. It changed those stiffnesses and magnon speeds that we would give as values by a median 3%, and one in ten by over 14%, and it reversed the order's stability against small turns in 9 of the metals.", "The remaining notes are on the crystal's structure and ground state.", "In its magnetic order, a distortion strains the crystal by up to 0.7%, which is averaged out in the structure that is given."]}, "run_times": {"this_property": ["r²SCAN single point (14 atoms, 72 k-points, spin-polarised, light settings): 18 s on 4 vCPUs (AMD EPYC).", "r²SCAN single point with exchange couplings (14 atoms, 540 k-points, spin-polarised): 7.4 min on 16 vCPUs (Intel Xeon).", "UppASD, classical Heisenberg Monte Carlo temperature scan with the model's ground state and spin waves (4 spins and 2,116 couplings per cell, supercells of some thousands of spins): 21 min on 2 vCPUs (AMD EPYC).", "Together these used 2.7 vCPU-hours."]}}